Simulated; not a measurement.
{"property": "core-level binding energies and their shifts (XPS)", "molecule": "thiophene", "molecule_name": "thiophene", "structure_from": "One conformer of a single free molecule, which r²SCAN+rVV10 in our DFT code relaxed from the learned potential OrbMol's. Some such vapours are largely dimers, and some of these compounds may never have been made.", "series": ["Core levels of aromatic rings, as free molecules, changing the ring"], "definition": "A binding energy is the energy that takes one electron out of that atom's core shell, with the other electrons relaxed and the nuclei held, as in the main line of an X-ray photoelectron spectrum (XPS). It counts from the vacuum level. A shift is this line less the other, so that a positive one is a higher binding energy. Its initial-state part is the change in the depth of the shell's Kohn–Sham level without a hole, and its final-state part is the rest, which is negative where the hole is better screened. Satellites, multiplets and vibrations are left out.", "method": "Plane-wave PAW DFT in VASP 6.6.1, in r²SCAN, HSE06, RPBE and PBEsol, all on that one structure, with a cutoff of 450 eV, real-space projectors, Gaussian smearing of 0.05 eV and a cube 15 Å wide, with the Coulomb kernel cut off. The PAW files are C, S_GW and H. Each energy is the difference of two self-consistent total energies, with and without the hole (ΔSCF). The hole is spherical and has no spin, and the rest of the core is frozen. The runs have no spin. The electron leaves the molecule. With a hole the bands' fillings are held, with few or no empty bands, so VASP's warnings of too few bands and of their order are expected. The energy is minimised until a step gains under 3 meV, or for at most 40 steps (twice, if those still gain over 30), in PBEsol from the ground state's orbitals, and then in each other functional from the last one's. That aims at the state which grows out of the ground state, though where the hole pulls an empty level down, electrons can drift into it. Charges are Bader's, from critic2, and count the hole's own. They're only a rough guide to a shift, since a hole makes its atom's basin swell, and the border between two atoms of one element moves easily.", "scale": "The calculation gives only differences, so each functional is made to match one measured line of each element, which no shift depends on: C 1s at 290.84 eV in CH4 gas (as given by Wang and Chong, 2025); S 2p3/2 at 170.2 eV in H2S gas (as given by Jolly, 1980).", "known_errors": "Our lab check was on free molecules. r²SCAN missed 90 measured shifts between two gases or two atoms of one by 0.14 eV on average, or 7% of their mean size (HSE06 by 0.16 eV, RPBE by 0.21 eV and PBEsol by 0.17 eV), and by 0.8 at most, and had the right sign in 86 of the 86 of 0.2 eV or more. That met our own marks. On the molecules by which we chose the PAW files, r²SCAN's shifts differed on average from those of all-electron PySCF, whose whole core relaxes, by 0.05 eV for C (1%; 10 molecules; 0.03 eV in the final-state part alone) and 0.29 eV for S (6%; 6 molecules; 0.05 eV in the final-state part alone). A line also depends on its structure: bonds 0.02 Å shorter moved one molecule's Hf 4f by 0.22 eV.", "second_code": "PySCF repeated the shifts on the same structures, also with a spherical hole that has no spin, but always in the line's own shell, and with the whole core relaxed. Its r²SCAN has all electrons, scalar relativity (X2C), and Dyall's triple-zeta basis, with its core functions on the hole's atom. That missed 84 of our check's measured shifts by 0.14 eV on average, or 7%, where VASP's r²SCAN missed them by 0.13. Its CCSD(T) correlates the valence of a Hartree–Fock state, in which our own script holds the hole as a fixed potential. It has no relativity, and def2-TZVP, which is uncontracted on the hole's atom. That missed 59 of our check's measured shifts by 0.07 eV on average, or 3%, where VASP's r²SCAN missed them by 0.10.", "lines": [{"line": "C 1s", "atom": "C1", "which_is": "C bonded to H and 2 C", "atoms_like_it_with_itself": 2, "bond_lengths_ang": {"H": [1.08], "C": [1.37, 1.42]}, "binding_energy_eV": {"r²SCAN": 290.44, "HSE06": 290.49, "RPBE": 290.35, "PBEsol": 290.52}, "shifts": [{"from": "free CH4's C bonded to 4 H", "eV": {"r²SCAN": -0.4, "HSE06": -0.35, "RPBE": -0.49, "PBEsol": -0.32}, "initial-state_part_in_r²SCAN_eV": 0.81, "final-state_part_in_r²SCAN_eV": -1.21}], "that_shift_in_PySCF": {"eV": {"r²SCAN": -0.42, "CCSD(T)": -0.39}}, "in_r²SCAN": {"bader_charge_without_and_with_the_hole_e": [0.11, -1.2]}}, {"line": "C 1s", "atom": "C2", "which_is": "C bonded to H, C and S", "atoms_like_it_with_itself": 2, "bond_lengths_ang": {"H": [1.08], "C": [1.37], "S": [1.71]}, "binding_energy_eV": {"r²SCAN": 290.72, "HSE06": 290.78, "RPBE": 290.63, "PBEsol": 290.82}, "shifts": [{"from": "free CH4's C bonded to 4 H", "eV": {"r²SCAN": -0.12, "HSE06": -0.06, "RPBE": -0.21, "PBEsol": -0.02}, "initial-state_part_in_r²SCAN_eV": 1.34, "final-state_part_in_r²SCAN_eV": -1.46}], "that_shift_in_PySCF": {"eV": {"r²SCAN": -0.14, "CCSD(T)": -0.09}}, "in_r²SCAN": {"bader_charge_without_and_with_the_hole_e": [-0.34, -1.28]}}, {"line": "S 2p3/2", "atom": "S3", "which_is": "S bonded to 2 C", "atoms_like_it_with_itself": 1, "bond_lengths_ang": {"C": [1.71, 1.71]}, "binding_energy_eV": {"r²SCAN": 169.84, "HSE06": 169.86, "RPBE": 169.78, "PBEsol": 169.9}, "shifts": [{"from": "free H2S's S bonded to 2 H", "eV": {"r²SCAN": -0.36, "HSE06": -0.34, "RPBE": -0.42, "PBEsol": -0.31}, "initial-state_part_in_r²SCAN_eV": 0.57, "final-state_part_in_r²SCAN_eV": -0.93}], "that_shift_in_PySCF": {"eV": {"r²SCAN": -0.36, "CCSD(T)": -0.33}}, "in_r²SCAN": {"bader_charge_without_and_with_the_hole_e": [0.25, 0.05]}}], "agreement_of_the_functionals": {"shifts_whose_sign_they_agree_on": 2, "shifts_whose_sign_they_disagree_on": 0, "other_shifts_within_0.1_eV_of_zero_in_one_or_more": 1, "their_mean_span": "0.16 eV, or 53% of the shifts' mean size"}, "structure": {"about": "In Å. The atoms with lines are numbered.", "atoms": ["C1 0.00 0.00 0.00", "C2 2.12 0.68 0.63", "S3 1.18 2.09 0.87", "C 1.36 -0.35 0.16", "C -0.25 1.30 0.35", "H 1.76 -1.33 -0.06", "H -0.77 -0.67 -0.36", "H -1.18 1.83 0.33", "H 3.18 0.70 0.84"]}, "run_times": ["a molecule's ground state and core hole in PySCF, in r²SCAN, 3 runs (9 atoms): 83 to 125 s each on 16 vCPUs (AMD EPYC, Intel Xeon).", "a molecule's ground state and core hole in PySCF, in CCSD(T), 3 runs (9 atoms): 251 to 382 s each on 16 vCPUs (AMD EPYC)."]}